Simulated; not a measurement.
{"formula": "Ca2Pt2Ga", "space_group": "Immm", "property": "electric field gradients and quadrupole couplings", "method": {"name": "r²SCAN", "program": "dft", "known_error": "These runs use's own PAW data, which differ from the ground state's."}, "notes": ["The gradients are for atoms at rest. Vzz is the tensor's principal value of largest size. A coupling is the size of eQVzz/h, for the isotope's tabulated quadrupole moment Q (Stone, IAEA, INDC(NDS)-0833, 2021).", "Spin–orbit coupling is left out, which can move the gradients at and beside Pt. In our tests it moved some heavy elements' by next to nothing, and Bi's in Bi₂Se₃ by over half.", "We haven't compared a gradient at Pt with measurement, so the known error doesn't cover it."], "caution": "Some of these results are doubtful; see the notes after them.", "structure": {"cell": {"a": 4.192, "b": 5.671, "c": 8.882}, "sites": [["Ca", "4i", 0, 0, 0.3046], ["Pt", "4g", 0, 0.2547, 0], ["Ga", "2b", 0, 0.5, 0.5]], "relaxed_in": "r²SCAN", "starting_structure": "a calculated one from the Alexandria database"}, "values": {"sites": {"Ca": {"Vzz_1e21_V_per_m2": -2.63, "asymmetry": 0.54, "isotope": "43Ca", "quadrupole_coupling_size_MHz": 2.59, "highest_NQR_line_MHz": 0.538}, "Pt": {"Vzz_1e21_V_per_m2": -36.3, "asymmetry": 0.73, "Vzz_axis": "along b (towards a neighbouring Pt)"}, "Ga": {"Vzz_1e21_V_per_m2": 11.5, "asymmetry": 0.4, "isotope": "69Ga", "quadrupole_coupling_size_MHz": 47.5, "highest_NQR_line_MHz": 24.4}}}, "ground_state": {"method": "r²SCAN", "program": "dft", "energy_above_hull_meV_per_atom": 25, "magnetic_order": "none"}, "notes_on_the_results": {"notes": ["By Löwdin's projections in the DFT code, Pt's d orbitals hold 9.09 electrons, and dxy + dx²−y² − (dxz + dyz)/2 − dz² is +0.08, with z along the axis of Vzz. These counts move charge from anions to cations, so they compare only between sites with like neighbours, and to about 0.03 electron. A positive imbalance makes Vzz more positive, but uneven p orbitals, which aren't counted, often outweigh it.", "The gradient at Pt is what is left of large parts that cancel.", "At Ca and Ga, a coarser mesh of k-points may change the gradient by up to a quarter, or by 0.04 × 10²¹ V/m² where it is small.", "The remaining notes are on the crystal's structure and ground state.", "The crystal lies 25 meV per atom above another structure of this formula, one from the Materials Project in space group C2/c."]}, "run_times": {"this_property": ["r²SCAN single point with electric field gradients (5 atoms, 4,000 k-points): 72 s on 4 vCPUs (Intel Xeon).", "r²SCAN single point with electric field gradients on a coarser k-mesh as a check (5 atoms, 1,944 k-points): 28 s on 4 vCPUs (Intel Xeon).", "r²SCAN single point (5 atoms, 864 k-points): 23 s on 4 vCPUs (Intel Xeon).", "Together these used 8.2 vCPU-minutes."]}}